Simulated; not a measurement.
{"formula": "CH7N3O4S", "space_group": "P2_1/c", "property": "Bader charges", "method": {"name": "r²SCAN+rVV10, with Bader's analysis of the density", "program": "our DFT code", "known_error": "In our tests on over 100 crystals, our DFT code's and VASP's mean charges of an element differed by 0.01 e in the median, and by about 0.3 e at most, in perchlorates, where our DFT code's match a calculation with all the electrons."}, "notes": ["Sites are numbered by element in the order of the structure's list, and are given only where an element's atoms differ by 0.05 e or more.", "A Bader charge is not an oxidation state: in a salt it's usually smaller, and in an alloy it also counts how the atoms share the space.", "Our own script averages the atoms' charges, and gives any maximum of the density on a bond between two like atoms of a non-metal or metalloid to those atoms.", "The remaining notes are on the crystal's structure and ground state.", "In a crystal of molecules, the gap in r²SCAN+rVV10 was typically 35 to 45% narrower than by G₀W₀ in our tests."], "structure": {"cell": {"a": 8.076, "b": 4.838, "c": 16.404, "beta": 119.97}, "sites": [["C", "4e", 0.1564, 0.0621, 0.3796], ["H", "4e", -0.0145, 0.1077, 0.82], ["H", "4e", 0.0724, 0.5513, 0.1007], ["H", "4e", 0.0948, 0.7185, 0.9517], ["H", "4e", 0.1933, 0.114, 0.813], ["H", "4e", 0.3696, 0.7181, 0.9451], ["H", "4e", 0.4018, 0.48, 0.8744], ["H", "4e", 0.3974, 0.1273, 0.7045], ["O", "4e", 0.22, 0.601, 0.6427], ["O", "4e", 0.3225, 0.5196, 0.5272], ["O", "4e", 0.3673, 0.1671, 0.6378], ["O", "4e", 0.4423, 0.0912, 0.8083], ["N", "4e", 0.0491, 0.5456, 0.9119], ["N", "4e", 0.0957, 0.2164, 0.8232], ["N", "4e", 0.3193, 0.5594, 0.8988], ["S", "4e", 0.3641, 0.4891, 0.6235]], "relaxed_in": "r²SCAN+rVV10", "starting_structure": "a measured one from the Crystallography Open Database"}, "values": {"mean_charges_e": {"C": 1.85, "H": 0.52, "O": -1.4, "N": -1.31, "S": 4.04}, "charges_of_unlike_sites_e": {"H1": 0.49, "H2": 0.51, "H3": 0.49, "H4": 0.49, "H5": 0.5, "H6": 0.5, "H7": 0.66, "O1": -1.42, "O2": -1.42, "O3": -1.33, "O4": -1.41}, "mean_basin_volumes_Å3": {"C": 4.0, "H": 2.6, "O": 16.4, "N": 15.9, "S": 3.6}}, "ground_state": {"method": "r²SCAN+rVV10", "program": "our DFT code", "energy_above_hull_meV_per_atom": 40, "magnetic_order": "none"}, "notes_on_the_results": {"notes": ["The remaining notes are on the crystal's structure and ground state.", "Its volume ends 7% smaller than in the measured structure from which it began. The calculation leaves out thermal and zero-point expansion."]}, "run_times": {"this_property": ["Our DFT code, r²SCAN+rVV10 single point with Bader charges (64 atoms, 72 k-points): 65 s on 16 vCPUs (Intel Xeon)."]}}